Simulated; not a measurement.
{"formula": "ZrFe3Si2", "space_group": "C2/m", "property": "relaxed structure and formation energy", "method": {"name": "r²SCAN", "program": "dft", "known_error": "On magnetic metals in our tests, it missed measured formation enthalpies by 0.08 eV per atom and volumes by 2% on average. Its competing phases and elements may have used any of our builds. Put on one zero, their energies agreed within 0.13 meV per atom in nine of ten, but about one magnetic run in fifty ended in another state."}, "notes": ["A learned potential took the relaxation's first steps, and DFT finished it. No distortion of lower symmetry was looked for, except any that an order of spins or orbitals brings, so the crystal may be unstable against one.", "The hull is built from a list of measured and predicted phases of these elements, in the same method. Most of those were relaxed by a learned potential and then loosely by DFT, which in a few left the potential's cell as it was.", "In our tests the cohesive energies of 22 transition metals missed by 0.4 eV per atom on average, and a compound carries its elements' errors in proportion.", "The states at the Fermi level are averaged over about 0.1 eV.", "A label such as Zr1 counts that element's sites, in the structure's order.", "The formation energy is relative to ω-Zr (lower in r²SCAN than its usual form), ferromagnetic bcc Fe and diamond Si.", "Our list of phases has no other structure of this formula, so none was compared.", "r²SCAN puts the magnetic metals Cr, Fe and Co too low in energy beside many of their compounds, so one that has been made can seem unstable, most of all where that element is among its competing phases. In our tests, the formation energies of CoSb, Co₂P, Zr₂Co, HfCo₂, FeGe, FeSi and Cr₃Si lay about 0.1 to 0.2 eV per atom above measured ones, but those of Pt's alloys with Cr or Fe (CrPt₃, FePt, FePt₃ and Fe₃Pt) lay about as far below.", "r²SCAN can give a metal moments that are too large, or that the real one lacks, and can choose the wrong order."], "values": {"formation_energy_eV_per_atom": -0.456, "energy_above_hull_meV_per_atom": 28, "cohesive_energy_eV_per_atom": 5.29, "band_gap_eV": 0.0, "states_at_fermi_level_per_eV_per_atom": 0.4, "unenhanced_sommerfeld_coefficient_mJ_per_K2_per_mol_of_atoms": 0.93, "density_g_per_cm3": 6.36, "volume_Å3_per_atom": 13.71, "magnetic_order": "antiferromagnetic", "kind_of_order_is_decided_in_this_method": true, "net_moment_μB_per_formula_unit": 0.0, "dimensions_of_bonding": 3, "is_polar": false, "nearest_neighbours_Å": {"Fe–Si": 2.24, "Fe–Fe": 2.42, "Zr–Si": 2.82}, "neighbours": {"Zr1": "6 Si (4 at 2.84 and 2 at 2.95 Å) and 6 Fe (4 at 2.95 and 2 at 3.06 Å)", "Zr2": "6 Si (2 at 2.82, 2 at 2.83 and 2 at 2.90 Å) and 11 Fe at 2.86 to 3.33 Å", "Fe1": "4 Si (2 at 2.24 and 2 at 2.44 Å), 4 Fe at 2.46 Å and 4 Zr at 3.21 Å", "Fe2": "6 Fe (3 at 2.42 to 2.46 and 3 at 2.88 to 3.09 Å), 4 Si (2 at 2.44 and 2 at 2.47 Å) and 3 Zr (1 at 2.91, 1 at 3.06 and 1 at 3.10 Å)", "Fe3": "4 Si (1 at 2.25 and 3 at 2.38 Å), 5 Fe (1 at 2.42, 2 at 2.55 and 2 at 2.69 Å) and 3 Zr (1 at 3.23 and 2 at 3.33 Å)", "Fe4": "4 Si (2 at 2.28, 1 at 2.29 and 1 at 2.32 Å), 3 Fe (1 at 2.43 and 2 at 2.86 Å) and 3 Zr (2 at 2.86 and 1 at 3.02 Å)", "Fe5": "4 Si (1 at 2.35, 2 at 2.47 and 1 at 2.52 Å), 5 Fe (1 at 2.43, 2 at 2.55 and 2 at 2.88 Å) and 3 Zr (2 at 2.95 and 1 at 3.24 Å)", "Si1": "6 Fe at 2.28 to 2.47 Å and 3 Zr (2 at 2.90 and 1 at 2.95 Å)", "Si2": "7 Fe at 2.24 to 2.47 Å and 2 Zr at 2.82 Å", "Si3": "5 Fe (1 at 2.29, 3 at 2.44 and 1 at 2.52 Å) and 4 Zr (2 at 2.83 and 2 at 2.84 Å)"}, "shortest_distances_of_other_pairs_Å": {"Si–Si": 3.04, "Zr–Zr": 3.83}, "lowest_mixture_of_other_formulas": [{"formula": "ZrFe2Si2", "space_group": "I4/mmm", "share_of_atoms": 0.417, "formation_energy_eV_per_atom": -0.563, "structure_is_from": "the Materials Project"}, {"formula": "Fe3Si", "space_group": "Pm-3n", "share_of_atoms": 0.333, "formation_energy_eV_per_atom": -0.217, "structure_is_from": "our own calculations"}, {"formula": "ZrFeSi", "space_group": "Pnma", "share_of_atoms": 0.25, "formation_energy_eV_per_atom": -0.705, "structure_is_from": "the Materials Project"}], "energy_above_that_mixture_meV_per_atom": 28}, "structure": {"cell": {"a": 15.465, "b": 3.825, "c": 8.81, "beta": 108.68}, "sites": [["Zr", "2a", 0, 0, 0], ["Zr", "4i", 0.1548, 0, 0.7269], ["Fe", "2d", 0, 0.5, 0.5], ["Fe", "4i", 0.0433, 0, 0.3646], ["Fe", "4i", 0.2049, 0, 0.3983], ["Fe", "4i", 0.3216, 0, 0.0224], ["Fe", "4i", 0.3726, 0, 0.788], ["Si", "4i", 0.2014, 0, 0.1258], ["Si", "4i", 0.3578, 0, 0.5137], ["Si", "4i", 0.4639, 0, 0.2097]], "relaxed_in": "r²SCAN", "before_relaxation": {"source": "a calculated one from the Alexandria database", "space_group": "C2/m", "cell": {"a": 15.082, "b": 3.767, "c": 8.883, "beta": 106.93}, "sites": [["Zr", "2a", 0, 0, 0], ["Zr", "4i", 0.1599, 0, 0.7187], ["Fe", "2d", 0, 0.5, 0.5], ["Fe", "4i", 0.043, 0, 0.3597], ["Fe", "4i", 0.2054, 0, 0.3895], ["Fe", "4i", 0.3219, 0, 0.0227], ["Fe", "4i", 0.378, 0, 0.7936], ["Si", "4i", 0.1987, 0, 0.1258], ["Si", "4i", 0.3551, 0, 0.5239], ["Si", "4i", 0.4626, 0, 0.2132]]}}, "notes_on_the_results": {"notes": ["The Fe₃Si in the mixture lies 15 meV per atom below a measured form, which is in space group Fm-3m (COD 9015475).", "The relaxed crystal is itself among the listed phases, one from Alexandria."]}, "run_times": {"relaxation_and_ground_state": ["The learned potential PET-OMat, first guess at the structure, which DFT may not use (18 atoms): 16 s on 4 vCPUs (AMD EPYC).", "r²SCAN single point, 13 runs (spin-polarised): from 12 s (18 atoms, 36 k-points) to 7.6 min (36 atoms, 96 k-points, light settings) on 4 vCPUs, summing to 25 min.", "r²SCAN single point, 15 runs: from 6 s (18 atoms, 200 k-points, light settings) to 2.0 min (36 atoms, 225 k-points, spin-polarised) on 16 vCPUs, summing to 10 min.", "r²SCAN single point, 3 runs (36 atoms, spin-polarised, light settings): from 4 s to 6 s (both of those: 96 k-points) on one H100 GPU, summing to 13 s.", "r²SCAN relaxation (18 atoms, 200 k-points, spin-polarised, 11 steps): 8 s on one H100 GPU.", "r²SCAN relaxation, 3 runs (spin-polarised): from 31 s (18 atoms, 160 k-points, 6 steps) to 2.6 min (36 atoms, 80 k-points, 6 steps) on 16 vCPUs, summing to 3.7 min.", "r²SCAN single point, 14 runs (spin-polarised, light settings): from 2.9 min (18 atoms, 200 k-points) to 9.6 min (36 atoms, 96 k-points) on 16 vCPUs (AMD EPYC), summing to 71 min.", "r²SCAN single point (36 atoms, 96 k-points, spin-polarised, light settings): 6.1 min on 32 vCPUs (AMD EPYC).", "r²SCAN single point, 7 runs (spin-polarised, light settings): from 67 s (18 atoms, 200 k-points) to 3.3 min (36 atoms, 96 k-points) on one H100 GPU, summing to 17 min.", "r²SCAN single point, 2 runs (36 atoms, spin-polarised, light settings): 8.1 min (96 k-points) and 15 min (100 k-points) on 4 vCPUs (Intel Xeon 6975P-C).", "r²SCAN single point, with its SCF unconverged, 8 runs (spin-polarised, light settings): from 6.8 min (18 atoms, 200 k-points) to 29 min (36 atoms, 96 k-points) on 4 vCPUs (Intel Xeon), summing to 2.2 h.", "r²SCAN single point, with its SCF unconverged, 3 runs (36 atoms, spin-polarised, light settings): from 6.9 min to 13 min (both of those: 96 k-points) on 16 vCPUs, summing to 33 min.", "r²SCAN relaxation (36 atoms, 100 k-points, spin-polarised, 9 steps): 23 min on 16 vCPUs (Intel Xeon).", "r²SCAN single point with band energies (36 atoms, 225 k-points, bands at 144 k-points, spin-polarised): 7 s on one H100 GPU.", "Together these used 53 vCPU-hours and 17 min of an H100."]}}